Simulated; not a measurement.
{"formula": "SrCaGe", "space_group": "Pnma", "property": "Seebeck coefficient against doping and temperature", "of": {"carriers": "holes"}, "method": {"name": "Boltzmann equation at a constant relaxation time, on r²SCAN's bands with spin–orbit coupling", "program": "The DFT code and BoltzTraP2 26.3.1", "known_error": "In our tests on 18 doped crystals with gaps under 1 eV in r²SCAN, it missed 76 measured coefficients by 24 μV/K in the median, and nine in ten by under 100. Our checks add no k-points between the lines that a note describes, so a value can occasionally be off by several times what they show, above all where many bands cross near an edge, as in a supercell."}, "notes": ["Each mass is that of one parabolic band with as many holes and the same conductivity or Seebeck coefficient. Those are of the holes alone, and count the undoped crystal's own among them.", "The values without an axis are for grains of all orientations side by side.", "While one sign of carrier conducts, the coefficient depends on how the relaxation time changes with energy, and not on its length. The second set of values has scattering in proportion to the density of states, which in doped crystals missed measurements by more, nearly always falling short, and sometimes had the wrong sign.", "The highest power factor is sought among the dopings of 10¹⁷ to 10²¹ per cm³ that give the coefficient the carriers' own sign, and leave the Fermi level within 0.5 eV of the gap.", "Doping only moves the Fermi level in the static crystal's bands, which is crude at 10²¹ per cm³. Phonon drag and polarons are left out, and whether the crystal can be so doped or so heated isn't calculated."], "caution": "Some of these results are doubtful; see the notes after them.", "values": {"net_doping_per_cm3": [1e+18, 1e+19, 1e+20, 1e+21], "seebeck_coefficient_microvolt_per_K": {"300 K": [566, 369, 185, 51], "600 K": [646, 464, 270, 101], "900 K": [-122, 447, 327, 148]}, "seebeck_coefficient_with_scattering_by_density_of_states_microvolt_per_K": {"300 K": [504, 308, 130, 5], "600 K": [446, 400, 208, 36], "900 K": [-417, 1, 254, 76]}, "seebeck_coefficient_by_axis_microvolt_per_K": {"a": {"300 K": [548, 351, 166, 39], "600 K": [634, 440, 246, 77], "900 K": [205, 471, 300, 117]}, "b": {"300 K": [599, 402, 215, 56], "600 K": [660, 488, 292, 115], "900 K": [-200, 437, 346, 164]}, "c": {"300 K": [569, 372, 189, 107], "600 K": [646, 515, 325, 162], "900 K": [-394, 347, 390, 211]}}, "conductivity_over_relaxation_time_1e18_per_ohm_m_s": {"300 K": [0.037, 0.37, 3.4, 23], "600 K": [0.027, 0.27, 2.5, 18], "900 K": [0.1, 0.2, 1.8, 14]}, "conductivity_over_relaxation_time_by_axis_1e18_per_ohm_m_s": {"a": {"300 K": [0.07, 0.69, 6.0, 30], "600 K": [0.042, 0.42, 3.9, 24], "900 K": [0.078, 0.27, 2.5, 17]}, "b": {"300 K": [0.038, 0.38, 3.9, 35], "600 K": [0.035, 0.34, 3.4, 28], "900 K": [0.18, 0.29, 2.6, 22]}, "c": {"300 K": [0.0036, 0.036, 0.33, 3.4], "600 K": [0.0033, 0.032, 0.31, 3.1], "900 K": [0.04, 0.036, 0.29, 2.8]}}, "undoped_seebeck_coefficient_microvolt_per_K": {"600 K": -331, "900 K": -267}, "undoped_seebeck_coefficient_with_scattering_by_density_of_states_microvolt_per_K": {"600 K": -616, "900 K": -411}, "undoped_seebeck_coefficient_by_axis_microvolt_per_K": {"a": {"600 K": 177, "900 K": 20}, "b": {"600 K": -448, "900 K": -318}, "c": {"600 K": -608, "900 K": -449}}, "undoped_conductivity_over_relaxation_time_1e18_per_ohm_m_s": {"600 K": 0.0062, "900 K": 0.12}, "undoped_conductivity_over_relaxation_time_by_axis_1e18_per_ohm_m_s": {"a": {"600 K": 0.0042, "900 K": 0.074}, "b": {"600 K": 0.012, "900 K": 0.23}, "c": {"600 K": 0.0026, "900 K": 0.054}}, "undoped_carriers_of_each_sign_per_cm3": {"600 K": 5.5e+16, "900 K": 1.3e+18}, "fermi_level_below_the_valence_band_top_eV": {"300 K": [-0.11, -0.05, 0.02, 0.15], "600 K": [-0.28, -0.16, -0.04, 0.13], "900 K": [-0.44, -0.31, -0.13, 0.08]}, "conductivity_mass_in_electron_masses": {"300 K": [0.75, 0.76, 0.83, 1.2], "600 K": [1.1, 1.1, 1.1, 1.6], "900 K": [1.5, 1.5, 1.6, 2.0]}, "seebeck_mass_in_electron_masses": {"300 K": [1.8, 1.8, 1.8, 1.7], "600 K": [1.8, 1.8, 1.9, 1.8], "900 K": [2.0, 2.0, 2.0, 2.0]}, "highest_power_factor_over_relaxation_time_1e10_W_per_m_K2_s": {"300 K": 12, "600 K": 24, "900 K": 31}, "doping_at_that_power_factor_per_cm3": {"300 K": 2e+20, "600 K": 4e+20, "900 K": 7e+20}, "seebeck_coefficient_at_that_power_factor_microvolt_per_K": {"300 K": 150, "600 K": 171, "900 K": 178}, "gap_of_these_bands_eV": 0.73}, "structure": {"cell": {"a": 8.123, "b": 4.95, "c": 9.11}, "sites": [["Sr", "4c", 0.0216, 0.25, 0.1789], ["Ca", "4c", 0.1474, 0.25, 0.5748], ["Ge", "4c", 0.2681, 0.25, 0.8953]], "relaxed_in": "r²SCAN", "starting_structure": "a measured one from the Crystallography Open Database"}, "ground_state": {"method": "r²SCAN", "program": "dft", "energy_above_hull_meV_per_atom": 0, "magnetic_order": "none"}, "notes_on_the_results": {"notes": ["The undoped crystal's own electrons and holes change the coefficient by 10 μV/K or more up to 10¹⁸ per cm³ at 600 K and up to 10¹⁹ at 900 K, and the second set's often at heavier doping and lower temperature too. Those values, of which some even have their sign reversed, hang on the gap, and on giving electrons and holes the same relaxation time. r²SCAN usually makes a gap too narrow.", "The bands have a gap of 0.73 eV, against a gap of 0.74 eV without spin–orbit coupling.", "Within 0.3 eV of their top, the valence bands have maxima at a point near k = (0, 0.04, 0) (2 valleys), at Γ (one valley, 0.04 eV lower) and at a point near k = (0, 0.1, 0.5) (2 valleys, 0.12 eV lower). Here k is in the reciprocal axes of the conventional cell. Valleys with a barrier of under 15 meV between them count as one. Where two bands cross, the interpolation can make the crossing look like a valley.", "The sums count the calculated bands' states within 1.2 eV of the band edges, with BoltzTraP2's limit on the Fermi function's argument (fd._FD_XMAX) set to 60. For the second set, our script finds the mean squared velocity at each energy in bins of 0.005 meV, on up to eight randomly shifted k-meshes.", "BoltzTraP2 interpolated the bands from 630 k-points that symmetry leaves distinct, and misses further points near the edges by about 1 meV. The crystal's lattice planes lie up to 9.1 Å apart, so each k-point near a band edge was put on a line of 12 across the zone, at right angles to those planes. As a check, the sums were repeated with lines of half as many, and with a Fourier series that is smoother from one line to the next, each time with other random shifts. That changes the given tables of Seebeck coefficients and conductivities by 2% or less, with a coefficient's size taken as at least 86 μV/K and at most 500.", "The undoped values hang on the gap, and the coefficient above all on the assumption that electrons and holes have the same relaxation time. At 600 K they hold only for a perfect crystal, since a real one's defects can outnumber so few carriers. At 300 K so few carriers cross the gap that they aren't given.", "The remaining notes are on the crystal's structure and ground state.", "At its size, the gap in r²SCAN is typically 20 to 40% too narrow, by our tests, and can be under half the real one."]}, "run_times": {"this_property": ["r²SCAN+SOC single point with band energies, 4 runs (12 atoms, 54 k-points): from 21 s (bands at 28 k-points) to 47 s (bands at 106 k-points) on 16 vCPUs (AMD EPYC), summing to 2.6 min.", "r²SCAN+SOC single point with band energies, 2 runs (12 atoms, 54 k-points): 3.0 min (bands at 181 k-points) and 3.0 min (bands at 182 k-points) on 16 vCPUs (Intel Xeon).", "BoltzTraP2, band interpolation and Boltzmann transport, 3 runs (12 atoms, 17 bands): from 22 s (630 irreducible k-points) to 31 s (519 irreducible k-points) on 4 vCPUs (AMD EPYC), summing to 77 s.", "BoltzTraP2, band interpolation and search for valleys (12 atoms, 17 bands, 273 irreducible k-points): 6 s on 4 vCPUs (AMD EPYC).", "Together these used 2.4 vCPU-hours."]}}